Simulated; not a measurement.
{"series": "A metal's adatom takes a ligand from the terrace and desorbs (the metal and its face: Re on Re(0001); the element that it takes: O; its other ligands, which are O atoms: 0; the atoms of that element on the cell's terrace: 4)", "what_changes": "the atoms of that element that it already has", "about": "These values are gathered from the members' own records, and the series may have further members that aren't given here. A pair of members is compared in the methods that have both. The methods disagree on it if two put it in opposite orders, each by more than any stated margin, and it's otherwise too close to tell if one is within that margin. Signs are counted likewise. A percentage is null where the mean size is within the margin. Agreement between methods doesn't show that they're right.", "quantities": [{"quantity": "the barrier to the ligand's uptake, from the lowest earlier minimum, in eV", "methods_and_checks": ["Plane-wave PAW DFT on slabs in the DFT code, with no zero-point terms. A learned potential proposed the structures, r²SCAN+rVV10 converged them, and any other method is a single point on those. This sort of step hasn't been checked against measurements. In a related check of 14 measured bonds of H, O, Cl and I atoms to metals, r²SCAN+rVV10 overbound by a mean 12% (28% in the four with a halogen), where RPBE erred by 5%. RPBE has no dispersion term, so can put a state that dispersion binds, as it does a large adsorbed molecule, far too high. The methods' agreement is therefore also counted without it. Each member's path starts from just one arrangement. So a difference of several tenths of an eV, or as much as a barrier itself, may only reflect the side from which the ligand comes, or a missed path."], "members": [{"member": "1", "note": "Its own record lists a doubt. Its path ends 0.45 eV above the lowest adsorbed product found.", "r²SCAN+rVV10": 0.68, "rev-vdW-DF2": 0.57, "RPBE": 0.6}, {"member": "2", "note": "Its own record lists a doubt. It counts from a form of the surface 0.31 eV below the prepared one. Its path ends 0.34 eV above the lowest adsorbed product found.", "r²SCAN+rVV10": 1.55, "rev-vdW-DF2": 1.4, "RPBE": 1.2}], "agreement": {"margin": 0.03, "all methods but RPBE": {"on_each_member's_sign": {"agree": 2, "disagree": 0}, "on_each_pair's_order": {"agree": 1, "disagree": 0}}, "all methods": {"on_each_member's_sign": {"agree": 2, "disagree": 0}, "on_each_pair's_order": {"agree": 1, "disagree": 0}}, "rev-vdW-DF2 against r²SCAN+rVV10": {"on_each_member's_sign": {"agree": 2, "disagree": 0}, "on_each_pair's_order": {"agree": 1, "disagree": 0}, "mean_difference": -0.13, "mean_absolute_difference_as_percent_of_the_mean_size": 11.7, "mean_absolute_difference_in_changes_between_members_as_percent_of_their_mean_size": 4.6}, "RPBE against r²SCAN+rVV10": {"on_each_member's_sign": {"agree": 2, "disagree": 0}, "on_each_pair's_order": {"agree": 1, "disagree": 0}, "mean_difference": -0.215, "mean_absolute_difference_as_percent_of_the_mean_size": 19.3, "mean_absolute_difference_in_changes_between_members_as_percent_of_their_mean_size": 31.0}}}, {"quantity": "the reaction energy of the ligand's uptake, to the lowest adsorbed product found, in eV", "methods_and_checks": ["Plane-wave PAW DFT on slabs in the DFT code, with no zero-point terms. A learned potential proposed the structures, r²SCAN+rVV10 converged them, and any other method is a single point on those. This sort of step hasn't been checked against measurements. In a related check of 14 measured bonds of H, O, Cl and I atoms to metals, r²SCAN+rVV10 overbound by a mean 12% (28% in the four with a halogen), where RPBE erred by 5%. RPBE has no dispersion term, so can put a state that dispersion binds, as it does a large adsorbed molecule, far too high. The methods' agreement is therefore also counted without it."], "members": [{"member": "1", "note": "Its own record lists a doubt.", "r²SCAN+rVV10": -0.21, "rev-vdW-DF2": -0.29, "RPBE": -0.24}, {"member": "2", "note": "Its own record lists a doubt. It counts from a form of the surface 0.31 eV below the prepared one.", "r²SCAN+rVV10": 0.7, "rev-vdW-DF2": 0.58, "RPBE": 0.2}], "agreement": {"margin": 0.03, "all methods but RPBE": {"on_each_member's_sign": {"agree": 2, "disagree": 0}, "on_each_pair's_order": {"agree": 1, "disagree": 0}}, "all methods": {"on_each_member's_sign": {"agree": 2, "disagree": 0}, "on_each_pair's_order": {"agree": 1, "disagree": 0}}, "rev-vdW-DF2 against r²SCAN+rVV10": {"on_each_member's_sign": {"agree": 2, "disagree": 0}, "on_each_pair's_order": {"agree": 1, "disagree": 0}, "mean_difference": -0.1, "mean_absolute_difference_as_percent_of_the_mean_size": 22.0, "mean_absolute_difference_in_changes_between_members_as_percent_of_their_mean_size": 4.4}, "RPBE against r²SCAN+rVV10": {"on_each_member's_sign": {"agree": 2, "disagree": 0}, "on_each_pair's_order": {"agree": 1, "disagree": 0}, "mean_difference": -0.265, "mean_absolute_difference_as_percent_of_the_mean_size": 58.2, "mean_absolute_difference_in_changes_between_members_as_percent_of_their_mean_size": 51.6}}}, {"quantity": "the desorption energy of the lowest adsorbed product found, in eV", "methods_and_checks": ["Plane-wave PAW DFT on slabs in the DFT code, with no zero-point terms. A learned potential proposed the structures, r²SCAN+rVV10 converged them, and any other method is a single point on those. This sort of step hasn't been checked against measurements. In a related check of 14 measured bonds of H, O, Cl and I atoms to metals, r²SCAN+rVV10 overbound by a mean 12% (28% in the four with a halogen), where RPBE erred by 5%. RPBE has no dispersion term, so can put a state that dispersion binds, as it does a large adsorbed molecule, far too high. The methods' agreement is therefore also counted without it."], "members": [{"member": "1", "note": "Its own record lists a doubt.", "r²SCAN+rVV10": 6.04, "rev-vdW-DF2": 5.89, "RPBE": 4.55}, {"member": "2", "note": "Its own record lists a doubt.", "r²SCAN+rVV10": 5.06, "rev-vdW-DF2": 4.62, "RPBE": 3.41}], "agreement": {"margin": 0.03, "all methods but RPBE": {"on_each_member's_sign": {"agree": 2, "disagree": 0}, "on_each_pair's_order": {"agree": 1, "disagree": 0}}, "all methods": {"on_each_member's_sign": {"agree": 2, "disagree": 0}, "on_each_pair's_order": {"agree": 1, "disagree": 0}}, "rev-vdW-DF2 against r²SCAN+rVV10": {"on_each_member's_sign": {"agree": 2, "disagree": 0}, "on_each_pair's_order": {"agree": 1, "disagree": 0}, "mean_difference": -0.295, "mean_absolute_difference_as_percent_of_the_mean_size": 5.3, "mean_absolute_difference_in_changes_between_members_as_percent_of_their_mean_size": 29.6}, "RPBE against r²SCAN+rVV10": {"on_each_member's_sign": {"agree": 2, "disagree": 0}, "on_each_pair's_order": {"agree": 1, "disagree": 0}, "mean_difference": -1.57, "mean_absolute_difference_as_percent_of_the_mean_size": 28.3, "mean_absolute_difference_in_changes_between_members_as_percent_of_their_mean_size": 16.3}}}, {"quantity": "the reaction energy, to the product in the gas, in eV", "methods_and_checks": ["Plane-wave PAW DFT on slabs in the DFT code, with no zero-point terms. A learned potential proposed the structures, r²SCAN+rVV10 converged them, and any other method is a single point on those. This sort of step hasn't been checked against measurements. In a related check of 14 measured bonds of H, O, Cl and I atoms to metals, r²SCAN+rVV10 overbound by a mean 12% (28% in the four with a halogen), where RPBE erred by 5%. RPBE has no dispersion term, so can put a state that dispersion binds, as it does a large adsorbed molecule, far too high. The methods' agreement is therefore also counted without it."], "members": [{"member": "1", "note": "Its own record lists a doubt.", "r²SCAN+rVV10": 5.82, "rev-vdW-DF2": 5.6, "RPBE": 4.31}, {"member": "2", "note": "Its own record lists a doubt. It counts from a form of the surface 0.31 eV below the prepared one.", "r²SCAN+rVV10": 5.76, "rev-vdW-DF2": 5.2, "RPBE": 3.61}], "agreement": {"margin": 0.03, "all methods but RPBE": {"on_each_member's_sign": {"agree": 2, "disagree": 0}, "on_each_pair's_order": {"agree": 1, "disagree": 0}}, "all methods": {"on_each_member's_sign": {"agree": 2, "disagree": 0}, "on_each_pair's_order": {"agree": 1, "disagree": 0}}, "rev-vdW-DF2 against r²SCAN+rVV10": {"on_each_member's_sign": {"agree": 2, "disagree": 0}, "on_each_pair's_order": {"agree": 1, "disagree": 0}, "mean_difference": -0.39, "mean_absolute_difference_as_percent_of_the_mean_size": 6.7, "mean_absolute_difference_in_changes_between_members_as_percent_of_their_mean_size": 566.7}, "RPBE against r²SCAN+rVV10": {"on_each_member's_sign": {"agree": 2, "disagree": 0}, "on_each_pair's_order": {"agree": 1, "disagree": 0}, "mean_difference": -1.83, "mean_absolute_difference_as_percent_of_the_mean_size": 31.6, "mean_absolute_difference_in_changes_between_members_as_percent_of_their_mean_size": 1066.7}}}]}